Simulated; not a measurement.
{"formula": "Ca4OCl6", "space_group": "P6_3mc", "property": "band gap", "method": {"name": "HSE06, without phonons or spin–orbit coupling, but for the values that name the coupling", "program": "dft"}, "structure": {"cell": {"a": 9.055, "c": 6.849}, "sites": [["Ca", "2b", "1/3", "2/3", 0], ["Ca", "6c", 0.1985, 0.8015, 0.4267], ["O", "2b", "1/3", "2/3", 0.3209], ["Cl", "6c", 0.1372, 0.8628, 0.0425], ["Cl", "6c", 0.4635, 0.5365, 0.7178]], "relaxed_in": "r²SCAN", "starting_structure": "a calculated one from the Materials Project"}, "values": {"band_gap_eV": 6.78, "gap_type": "indirect", "valence_top_at": "M", "conduction_bottom_at": "Γ", "least_direct_gap_eV": 6.83, "least_direct_gap_at": "Γ", "band_gap_with_spin_orbit_eV": 6.78}, "ground_state": {"method": "r²SCAN", "program": "dft", "energy_above_hull_meV_per_atom": 0, "band_gap_eV": 6.11, "magnetic_order": "none"}, "notes_on_the_results": {"notes": ["Spin–orbit coupling doesn't change the gap in r²SCAN on this structure, and so is taken not to change HSE06's."], "on_the_method": {"known_error": "In our tests on 19 crystals other than halides to which it gave over 6 eV, HSE06 missed the measured gap, mostly an edge of absorption, by 0.65 eV on average, and was usually too narrow."}}, "run_times": {"this_property": ["HSE06 single point with band energies (22 atoms, 12 k-points, bands at 7 k-points): 56 s on 16 vCPUs (AMD EPYC).", "r²SCAN+SOC single point with band energies (22 atoms, 36 k-points, with a search for the band edges over many further k-points): 2.3 min on 16 vCPUs (AMD EPYC).", "Together these used 51 vCPU-minutes.", "Of these, the runs added for a study of the band edges with spin–orbit coupling (methods run: r²SCAN+SOC) used 37 vCPU-minutes.", "A calculation may also rest on runs that weren't added for it."]}}